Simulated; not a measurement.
{"formula": "Rb2PaF7", "space_group": "C2/c", "property": "refractive index and optical absorption", "method": {"name": "r²SCAN by independent particles, moved to HSE06's gap, without excitons, local fields, phonons or spin–orbit coupling", "program": "dft", "known_error": "In our tests on 54 crystals with direct gaps over 1.2 eV, it missed the refractive index measured below the gap by 3% on average, while Abbe numbers were about a quarter too high, and absorption near the edge was often only half the measured."}, "notes": ["If p, d or f levels of Pa form a band edge, spin–orbit coupling mixes them, which can brighten a weak or forbidden transition, though not one that parity forbids, and can shrink the spread between polarisations. r²SCAN misplaces the f levels of Pa, so the transitions from or to them are unreliable.", "The onsets share the error of HSE06's gap. In our three tests on gaps that end in an empty f level, HSE06 without spin–orbit coupling lay 0 to 1.1 eV above the measured optical gap.", "Coordinates of k are in the reciprocal axes of the conventional cell.", "The remaining notes are on the crystal's structure and ground state.", "Few compounds of Pa have been made, so a missing competing phase is likelier than usual.", "Where empty 5f levels set the gap, that in r²SCAN can be far narrower than a hybrid functional's, and we haven't tested it against measurement.", "With spin–orbit coupling a gap in r²SCAN is usually too narrow, so it needn't be nearer the real one than the gap without."], "caution": "Some of these results are doubtful; see the notes after them.", "structure": {"cell": {"a": 14.114, "b": 6.972, "c": 8.208, "beta": 124.75}, "sites": [["Rb", "8f", 0.1723, 0.0093, 0.112], ["Pa", "4e", 0, 0.4733, 0.25], ["F", "4e", 0, 0.1563, 0.25], ["F", "8f", 0.073, 0.3712, 0.0798], ["F", "8f", 0.1102, 0.2864, 0.7911], ["F", "8f", 0.1713, 0.3821, 0.4872]], "relaxed_in": "r²SCAN", "starting_structure": "a measured one from the Crystallography Open Database"}, "values": {"refractive_index_at_long_wavelengths": 1.55, "electronic_permittivity": 2.41, "refractive_index_at_589_nm": 1.56, "refractive_index_at_589_nm_by_polarisation": {"at 6° from c": 1.54, "along b": 1.57, "nearly perpendicular to the bc plane": 1.58}, "birefringence_at_long_wavelengths": 0.037, "birefringence_at_589_nm": 0.039, "abbe_number": 58, "onset_of_direct_absorption_at_1_per_μm_eV": 6.46, "onset_above_band_gap_eV": 0.06, "onset_of_direct_absorption_at_10_per_μm_eV": 6.65, "direct_absorption_at_589_nm_per_μm": 0, "efficiency_of_an_ideal_solar_cell_0.5_μm_thick_by_direct_absorption_percent": 0.0}, "ground_state": {"method": "r²SCAN", "program": "dft", "energy_above_hull_meV_per_atom": 0, "magnetic_order": "none"}, "notes_on_the_results": {"notes": ["Every transition is moved up by 1.72 eV, which makes the least direct gap 6.40 eV, as in HSE06. That is also its band gap.", "The transition across r²SCAN's least direct gap, at the zone-boundary point k = (1, 0, 0), is forbidden or nearly so: its Kane energy 2|p|²/m is under 0.01 eV. No transition at that point up to 3.0 eV higher has a mean Kane energy of 1 eV.", "Some polarisation reaches 1 per μm at 6.40 eV, and at 6.52 eV all of them do, a spread of 0.12 eV. The first polarisation lies along b and the last at 59° from c, 90° apart. In between, the strongest absorption falls back to 1.5 per μm, at 6.44 eV.", "Up to 13 eV, the mean ε₂, smoothed, has peaks of 2.8 at 7.1 eV and 0.99 at 9.5 eV.", "Spin–orbit coupling, which is left out, narrows the least direct gap by 0.38 eV, and may move the onsets by as much."]}, "run_times": {"this_property": ["HSE06 single point with band energies (20 atoms, 16 k-points, bands at 6 k-points): 2.0 min on 16 vCPUs (AMD EPYC).", "r²SCAN single point with independent-particle optics, 2 runs (20 atoms, 48 k-points): 32 s (1 k-point for the optics, 66 empty bands) and 10 min (92 empty bands) on 4 vCPUs (AMD EPYC).", "Together these used 76 vCPU-minutes."]}}